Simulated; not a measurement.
{"formula": "FeOCl", "space_group": "Pmmn", "property": "the gap in a hybrid made for molecules, with unscreened exchange at long range", "method": {"name": "a long-range corrected hybrid, starting from the crystal as relaxed in r²SCAN+U+rVV10 (U = 2.5 eV on Fe)", "program": "dft", "settings": {"hybrid": "CAM-B3LYP"}, "run_in": "CAM-B3LYP", "as_run": ["The DFT code calculated the crystal as relaxed in r²SCAN+U+rVV10, with no atom moved and in its magnetic order, in CAM-B3LYP, which has 19% exact exchange at short range and 65% at long range, with parameters fitted to molecules."], "in_general": "CAM-B3LYP (Yanai et al., 2004) and LC-ωPBE (Vydrov and Scuseria, 2006) lack a crystal's screening. Spin–orbit coupling and zero-point motion are left out. Allowing for those, in our tests CAM-B3LYP's gaps were 1 to 3 eV too wide in semiconductors and main-group oxides, and LC-ωPBE's 4 to 5, reaching 5 and 7 with partly filled d shells. CAM-B3LYP was within about 1 eV in alkali halides and alkaline-earth fluorides. The DFT code gives the levels and the moments. Our own scripts find the band edges, taking levels between the k-mesh's points from a like hybrid of shorter range."}, "values": {"band_gap_by_CAM-B3LYP_in_eV": 5.89}, "structure": {"origin_choice": 2, "cell": {"a": 3.297, "b": 3.779, "c": 7.9}, "sites": [["Fe", "2a", 0.25, 0.25, 0.1155], ["O", "2b", 0.25, 0.75, 0.048], ["Cl", "2b", 0.25, 0.75, 0.668]], "relaxed_in": "r²SCAN+U+rVV10 (U = 2.5 eV on Fe)", "starting_structure": "a measured one from the Crystallography Open Database"}, "notes_on_the_results": {"notes": ["The DFT code calculated the crystal as relaxed in r²SCAN+U+rVV10, with no atom moved and in its magnetic order, in CAM-B3LYP, which has 19% exact exchange at short range and 65% at long range, with parameters fitted to molecules.", "Band gap (CAM-B3LYP): 5.89 eV, indirect. The least direct gap is 5.90 eV. That is in the zone of the magnetic cell, which is twice as large as the crystal's primitive cell and folds its bands. r²SCAN+U+rVV10's own gap is 2.14 eV, and its least direct gap is 2.16 eV.", "Moments in CAM-B3LYP: Fe 3.95 (3.89 before), O 0.19 (0.18 before), Cl 0.19 (0.18 before) μB, with a net moment of 0.00 μB per formula unit."]}, "run_times": {"this_calculation": ["CAM-B3LYP single point (12 atoms, 32 k-points, spin-polarised): 2.7 min on 16 vCPUs (AMD EPYC).", "The DFT code, double-range-separated hybrid single point with band energies (12 atoms, 32 k-points, bands at 3 k-points, spin-polarised): 2.4 min on 16 vCPUs (AMD EPYC).", "Together these used 81 vCPU-minutes."]}}